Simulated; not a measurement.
{"formula": "Y3VPt12", "space_group": "P4/mmm", "property": "Bader charges", "method": {"name": "r²SCAN, with Bader's analysis of the density", "program": "our DFT code", "known_error": "In our tests on over 100 crystals, our DFT code's and VASP's mean charges of an element differed by 0.01 e in the median, and by about 0.3 e at most, in perchlorates, where our DFT code's match a calculation with all the electrons."}, "notes": ["Sites are numbered by element in the order of the structure's list, and are given only where an element's atoms differ by 0.05 e or more.", "A Bader charge is not an oxidation state: in a salt it's usually smaller, and in an alloy it also counts how the atoms share the space.", "Our own script averages the atoms' charges, and gives any maximum of the density on a bond between two like atoms of a non-metal or metalloid to those atoms.", "Electrons between the atoms, as in an electride, count as an atom's unless the density has a maximum there.", "The values leave out spin–orbit coupling.", "The remaining notes are on the crystal's structure and ground state.", "r²SCAN can give a metal moments that are too large, or that the real one lacks, and can choose the wrong order."], "caution": "The crystal's structure or ground state is in some doubt; see the notes after the results.", "structure": {"cell": {"a": 4.043, "c": 16.22}, "sites": [["Y", "1a", 0, 0, 0], ["Y", "2g", 0, 0, 0.2546], ["V", "1b", 0, 0, 0.5], ["Pt", "1c", 0.5, 0.5, 0], ["Pt", "1d", 0.5, 0.5, 0.5], ["Pt", "2h", 0.5, 0.5, 0.2578], ["Pt", "4i", 0, 0.5, 0.1284], ["Pt", "4i", 0, 0.5, 0.3871]], "relaxed_in": "r²SCAN", "starting_structure": "a calculated one from the Alexandria database"}, "values": {"mean_charges_e": {"Y": 1.8, "V": 1.44, "Pt": -0.57}, "charges_of_unlike_sites_e": {"Pt1": -0.62, "Pt2": -0.36, "Pt3": -0.64, "Pt4": -0.6, "Pt5": -0.54}, "mean_basin_volumes_Å3": {"Y": 12.1, "V": 9.3, "Pt": 18.3}}, "ground_state": {"method": "r²SCAN", "program": "our DFT code", "energy_above_hull_meV_per_atom": 11, "magnetic_order": "ferromagnetic", "kind_of_order_is_decided_in_this_method": false}, "notes_on_the_results": {"notes": ["The remaining notes are on the crystal's structure and ground state.", "The magnetic order is undecided, since the lowest states are too close to rank with confidence."]}, "run_times": {"this_property": ["Our DFT code, r²SCAN single point with Bader charges (16 atoms, 784 k-points, spin-polarised): 94 s on 16 vCPUs (AMD EPYC)."]}}